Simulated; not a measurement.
{"film": "amorphous In–Ga–Zn oxide (In:Ga:Zn = 2:1:3)", "defect": "an oxygen vacancy", "method": "Plane-wave PAW DFT in VASP 6.6.1, with the potentials In_d, Ga_d_GW, Zn, O and H, at 450 eV, in a periodic amorphous cell of about 72 metal atoms, made self-consistent at the one k-point (¼, ¼, ¼). Each run begins with a rough one in PBEsol, which in a charged cell gives a BRMIX warning, as it starts from neutral atoms. Every run is a single point at a structure that r²SCAN relaxed in our DFT code, in a cell that a learned potential had quenched. A defect's structure is a minimum from a search about one site. It needn't be the lowest there, nor its charge the stable one. The cell has one defect for about 100 O, and a uniform background cancels any charge. Its O are matched to the perfect film's by the least movement, which also names any vacant site, and a distance from the defect is from the nearest of that site and its H. r²SCAN and LAK are meta-GGAs, and HSE06 is a screened hybrid. A hyperfine coupling, as ESR or ENDOR sees it, is between the cell's one unpaired electron and a nucleus, with the atoms at rest, scalar relativity and no spin–orbit coupling. It has an isotropic (Fermi contact) part and a dipolar one, and its principal values include both. The core's polarisation is included for O, and left out for the metals. The nuclear g-factors are 5.586 for ¹H, −0.758 for ¹⁷O, 1.231 for ¹¹⁵In, 1.344 for ⁶⁹Ga and 0.350 for ⁶⁷Zn, from PySCF's table. An atom's spin is that within its own sphere, so the atoms' spins add up to less than one, and H's small sphere holds only about 37% of a neutral H atom's. The spread is the share of the atoms over which the spin lies, by the participation ratio of their spins' sizes. The pattern's standard deviation is that in field of all the ESR lines together, resolved splittings included, from the couplings of all the cell's In, Ga and H, taken as those isotopes, over all directions, at a g of 2 and in a much greater field. It isn't one line's width, and where one nucleus gives most of it, ESR may see separate lines. In, Ga and Zn count as bonded to O within 2.65, 2.35 and 2.5 Å, and to H within 2.45, 2.2 and 2.25, and H to O within 1.3.", "film's_making": "The film is modelled by 7 cubic, periodic and stoichiometric cells of 162 atoms, with no surface and no hydrogen of their own. A learned potential cooled each from a melt, at 10 K/ps from 1,900 to 700 K, at no pressure. 3 more of this film's cells were dropped for beginning to crystallise. r²SCAN relaxed the cells to zero pressure, though a cube keeps a shear stress of about 1 GPa, and aged them: it put a vacancy (neutral, and +2) or a proton at each O, or a hydride beside each metal atom, relaxed, undid that and relaxed again, and kept any form that was over 0.04 eV lower with no O–O or metal–metal bond. A wider search can still find lower ones. A sputtered or ALD film isn't made so, and its structure may differ.", "known_errors": "Such a form is almost never the stable one, and many sites have none. Of about 2,100, 99% lay over the mean of the two neighbouring charges in HSE06, and a neutral H atom by 1.7 to 3.2 eV. In eight small radicals in r²SCAN, each element's largest principal values were on average within 3% of those of PySCF with all electrons. In another, whose spin lies in a p orbital of O, r²SCAN's isotropic part there was 50% too large, and HSE06's 4%. At a Zn with spin in its d shell, the core's term that is left out can exceed the isotropic coupling. In six defects' cells in r²SCAN, four k-points moved the largest isotropic coupling by at most 3%, though in three the gap closed, so a larger cell, which wasn't tried, might not hold the electron so. LAK's and HSE06's values are at r²SCAN's structure, and would differ at their own. No second code has repeated a film.", "lab_check": "Against the largest principal values at ten nuclei, of interstitial Zn in ZnSe, H in CaF₂, muonium in MgO and the radicals ZnH, GaO and InO, HSE06's median miss was 5%, with eight within 30%, which passes our bars of 15% and three quarters. r²SCAN's was 5%, and LAK's 6%. But the only Ga and In among them, in GaO and InO, were 46 and 68% too small in HSE06, 30 and 44% in r²SCAN, and 10 and 12% in LAK. We found no measured coupling of a vacancy, or in a film.", "series": "Hyperfine couplings: oxygen vacancies in amorphous In–Ga–Zn oxide (In:Ga:Zn = 2:1:3)", "cell": {"name": "cell 2, site 155", "atoms_with_no_defect": "In24 Ga12 Zn36 O90", "side_Å": 12.63, "film's_density_g/cm³": 6.06}, "charge": "+1", "metals_about_the_vacant_site_in_the_perfect_film": "InGaZn2", "atoms_within_4_Å_of_the_defect_or_described_below,_by_their_numbers_in_this_cell,_xyz_in_Å": "the vacant site: 0.00 0.00 0.00; Ga 30: 0.63 0.63 -1.58; Zn 60: -0.15 1.26 1.76; Zn 64: -2.09 -0.48 -0.85; In 14: 1.21 -1.82 1.20; O 151: 0.73 -0.31 2.64; O 83: 2.47 0.42 -1.47; O 82: 0.64 2.48 -1.39; O 113: -0.89 -2.38 1.53; O 103: 1.01 -2.75 -0.58; O 146: -2.27 1.18 -1.71; O 128: -1.71 -2.12 -1.62; O 78: -2.08 1.59 1.93; O 136: 0.13 0.12 -3.28; O 84: -3.26 -0.92 0.60; Zn 70: -1.30 2.99 -1.19; O 133: 1.19 2.58 2.02; In 13: -0.89 -3.57 -0.37; O 99: 3.33 -1.54 1.02; Zn 37: -0.64 -1.77 3.36; In 1: 2.99 2.43 -0.85; In 20: 0.69 3.88 -3.32", "about_this_form": ["This form is a separate and much higher structure, and not the next lower charge's form with one electron fewer."], "electrons": "one more than O²⁻, OH⁻, H⁻ and H₂ need", "spin's_spread": {"r²SCAN": 0.053, "LAK": 0.053, "HSE06": 0.047}, "atom_with_the_most_spin_in_its_sphere": {"r²SCAN": "Ga 30", "LAK": "Ga 30", "HSE06": "Ga 30"}, "nuclei,_which_are_any_H_and_the_atoms_with_the_most_spin_or_contact_density": [{"nucleus": "⁶⁹Ga of atom 30", "neighbours": "O at 1.84, 1.86 and 1.86 Å; nearest metal Zn at 3.02 Å", "from_the_defect_Å": 1.82, "in_the_perfect_film": "O at 1.84, 1.85, 1.85 and 1.86 Å; nearest metal Zn at 2.99 Å", "moved_from_there_Å": 0.1, "spin_in_s,_p_and_d": {"r²SCAN": "0.074 0.095 0.006", "LAK": "0.077 0.094 0.005", "HSE06": "0.076 0.097 0.008"}, "isotropic_coupling_MHz": {"r²SCAN": 1417, "LAK": 1477, "HSE06": 1434}, "principal_values_MHz": {"r²SCAN": [1354, 1356, 1540], "LAK": [1409, 1412, 1609], "HSE06": [1368, 1371, 1562]}}, {"nucleus": "¹⁷O of atom 82", "neighbours_(and_how_many_O_each_metal_has)": "Ga at 1.86 Å (3 O), Zn at 2.02 Å (5 O), In at 2.39 Å (6 O), In at 2.41 Å (6 O)", "from_the_defect_Å": 2.91, "in_the_perfect_film": "Ga at 1.85 Å (4 O), Zn at 2.03 Å (5 O), In at 2.31 Å (6 O), In at 2.43 Å (6 O)", "moved_from_there_Å": 0.07, "spin_in_s,_p_and_d": {"r²SCAN": "0.004 0.055 0.000", "LAK": "0.004 0.058 0.000", "HSE06": "0.005 0.055 0.000"}, "isotropic_coupling_MHz": {"r²SCAN": -36.9, "LAK": -38.7, "HSE06": -37.0}, "principal_values_MHz": {"r²SCAN": [-25.8, -25.9, -58.9], "LAK": [-27.7, -28.0, -60.5], "HSE06": [-25.7, -25.9, -59.2]}}, {"nucleus": "¹⁷O of atom 83", "neighbours_(and_how_many_O_each_metal_has)": "Ga at 1.86 Å (3 O), In at 2.14 Å (5 O), In at 2.16 Å (6 O)", "from_the_defect_Å": 2.9, "in_the_perfect_film": "Ga at 1.85 Å (4 O), In at 2.12 Å (5 O), In at 2.14 Å (6 O)", "moved_from_there_Å": 0.1, "spin_in_s,_p_and_d": {"r²SCAN": "0.004 0.040 0.000", "LAK": "0.005 0.044 0.000", "HSE06": "0.005 0.038 0.000"}, "isotropic_coupling_MHz": {"r²SCAN": -39.7, "LAK": -40.8, "HSE06": -39.5}, "principal_values_MHz": {"r²SCAN": [-31.2, -31.6, -56.2], "LAK": [-31.9, -32.6, -58.0], "HSE06": [-31.3, -31.5, -55.8]}}, {"nucleus": "⁶⁷Zn of atom 60", "neighbours": "O at 1.91, 1.97 and 2.00 Å; nearest metal Zn at 2.86 Å", "from_the_defect_Å": 2.16, "in_the_perfect_film": "O at 1.93, 1.99, 2.06 and 2.10 Å; nearest metal Zn at 2.97 Å", "moved_from_there_Å": 0.18, "spin_in_s,_p_and_d": {"r²SCAN": "0.006 0.010 0.007", "LAK": "0.004 0.010 0.009", "HSE06": "0.006 0.011 0.006"}, "isotropic_coupling_MHz": {"r²SCAN": 25.3, "LAK": 16.1, "HSE06": 26.2}, "principal_values_MHz": {"r²SCAN": [21.9, 23.0, 30.9], "LAK": [12.4, 13.6, 22.5], "HSE06": [23.0, 23.8, 31.8]}}, {"nucleus": "¹¹⁵In of atom 14", "neighbours": "O at 2.02, 2.14, 2.15, 2.20 and 2.20 Å; nearest metal Zn at 2.85 Å", "from_the_defect_Å": 2.49, "in_the_perfect_film": "O at 2.03, 2.17, 2.17, 2.22, 2.24 and 2.39 Å; nearest metal Zn at 2.89 Å", "moved_from_there_Å": 0.25, "spin_in_s,_p_and_d": {"r²SCAN": "0.002 0.002 0.003", "LAK": "0.001 0.001 0.003", "HSE06": "0.003 0.002 0.003"}, "isotropic_coupling_MHz": {"r²SCAN": 66.9, "LAK": 32.2, "HSE06": 71.0}, "principal_values_MHz": {"r²SCAN": [62.3, 62.8, 75.7], "LAK": [27.8, 28.0, 40.8], "HSE06": [65.6, 66.1, 81.4]}}, {"nucleus": "¹¹⁵In of atom 20", "neighbours": "O at 2.11, 2.12, 2.15, 2.21, 2.25 and 2.39 Å; nearest metal Zn at 2.93 Å", "from_the_defect_Å": 5.15, "in_the_perfect_film": "O at 2.12, 2.13, 2.15, 2.20, 2.26 and 2.31 Å; nearest metal Zn at 2.95 Å", "moved_from_there_Å": 0.02, "spin_in_s,_p_and_d": {"r²SCAN": "0.002 0.001 0.001", "LAK": "0.001 0.001 0.001", "HSE06": "0.001 0.001 0.001"}, "isotropic_coupling_MHz": {"r²SCAN": 47.8, "LAK": 37.7, "HSE06": 40.1}, "principal_values_MHz": {"r²SCAN": [45.5, 46.1, 51.9], "LAK": [35.2, 35.8, 42.0], "HSE06": [37.8, 38.4, 44.2]}}], "ESR_pattern's_standard_deviation_mT": {"whole": {"r²SCAN": 57.7, "LAK": 59.5, "HSE06": 58.4}, "without_the_nucleus_that_adds_most": {"r²SCAN": 10.9, "LAK": 7.2, "HSE06": 10.6}}, "run_times": ["r²SCAN single point with spin, and hyperfine couplings, in VASP (161 atoms): 2,315 s on 16 vCPUs (AMD EPYC).", "LAK single point with spin, and hyperfine couplings, in VASP (161 atoms): 3,858 s on 16 vCPUs (AMD EPYC).", "HSE06 single point with spin, and hyperfine couplings, in VASP (161 atoms): 5,620 s on 32 vCPUs (AMD EPYC)."]}